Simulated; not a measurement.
{"series": "Monolayers with Ag on the site of a cation beside a vacancy on the site of an anion", "what_changes": "the host", "about": "These values are gathered from the members' own records, and the series may have further members that aren't given here. A pair of members is compared in the methods that have both. The methods disagree on it if two put it in opposite orders, each by more than any stated margin, and it's otherwise too close to tell if one is within that margin. Signs are counted likewise. A percentage is null where the mean size is within the margin. Agreement between methods doesn't show that they're right.", "quantities": [{"quantity": "the neutral defect's formation energy, with every element from its own phase, in eV", "methods_and_checks": ["Plane-wave DFT, of single defects or pairs in free-standing monolayers, in cells of 72 to 252 sites at Γ, with no spin–orbit coupling. Each charge's lowest shape and spin was searched for, and charged cells are corrected to a lone defect. HSE06, r²SCAN+rVV10 and rev-vdW-DF2 are relaxed on their own lattices. The screened hybrid, whose exact exchange follows the sheet's screening, is a single point on HSE06's structure. X_Y is X on a site of Y, v a vacancy, ad an adatom and i an interstitial. The levels missed their lab check, by about 15% of the gap against 12 that were measured on substrates, and ordered those no better than chance. HSE06's type of doping was right in 24 of 26 cases. No formation energy was checked against a measurement."], "members": [{"member": "Ag_B–v_N in h-BN", "note": "The defect bends or strains the whole cell, so its energies depend on the cell's size, and a substrate would change them.", "HSE06": 10.89, "r²SCAN+rVV10": 10.71, "rev-vdW-DF2": 10.18}, {"member": "Ag_In–v_Se in InSe", "HSE06": 3.44, "r²SCAN+rVV10": 3.54, "rev-vdW-DF2": 2.94}, {"member": "Ag_Pt–v_Se in PtSe₂", "note": "Its reservoir is a metal that HSE06 suits poorly.", "HSE06": 3.98, "r²SCAN+rVV10": 3.55, "rev-vdW-DF2": 3.17}, {"member": "Ag_Pt–v_S in PtS₂", "note": "Its reservoir is a metal that HSE06 suits poorly.", "HSE06": 4.36, "r²SCAN+rVV10": 3.87, "rev-vdW-DF2": 3.54}, {"member": "Ag_Sn–v_S in SnS₂", "HSE06": 2.94, "r²SCAN+rVV10": 3.23, "rev-vdW-DF2": 2.8}, {"member": "Ag_Pd–v_Se in PdSe₂", "note": "Its reservoir is a metal that HSE06 suits poorly.", "HSE06": 3.26, "r²SCAN+rVV10": 2.71, "rev-vdW-DF2": 2.49}], "agreement": {"margin": 0.1, "all methods": {"on_each_member's_sign": {"agree": 6, "disagree": 0}, "on_each_pair's_order": {"agree": 13, "disagree": 1, "too_close_to_tell": 1}}, "r²SCAN+rVV10 against HSE06": {"on_each_member's_sign": {"agree": 6, "disagree": 0}, "on_each_pair's_order": {"agree": 13, "disagree": 1, "too_close_to_tell": 1}, "mean_difference": -0.21, "mean_absolute_difference_as_percent_of_the_mean_size": 7.1, "mean_absolute_difference_in_changes_between_members_as_percent_of_their_mean_size": 14.3}, "rev-vdW-DF2 against HSE06": {"on_each_member's_sign": {"agree": 6, "disagree": 0}, "on_each_pair's_order": {"agree": 14, "disagree": 1}, "mean_difference": -0.625, "mean_absolute_difference_as_percent_of_the_mean_size": 13.0, "mean_absolute_difference_in_changes_between_members_as_percent_of_their_mean_size": 10.1}}}, {"quantity": "the (+1/0) level, in eV above the middle of each method's own gap", "methods_and_checks": ["Plane-wave DFT, of single defects or pairs in free-standing monolayers, in cells of 72 to 252 sites at Γ, with no spin–orbit coupling. Each charge's lowest shape and spin was searched for, and charged cells are corrected to a lone defect. HSE06, r²SCAN+rVV10 and rev-vdW-DF2 are relaxed on their own lattices. The screened hybrid, whose exact exchange follows the sheet's screening, is a single point on HSE06's structure. X_Y is X on a site of Y, v a vacancy, ad an adatom and i an interstitial. The levels missed their lab check, by about 15% of the gap against 12 that were measured on substrates, and ordered those no better than chance. HSE06's type of doping was right in 24 of 26 cases. No formation energy was checked against a measurement."], "members": [{"member": "Ag_B–v_N in h-BN", "note": "HSE06's gap is 5.67 eV.", "HSE06": -2.87, "screened hybrid": -2.7, "r²SCAN+rVV10": -3.0, "rev-vdW-DF2": -2.72}, {"member": "Ag_In–v_Se in InSe", "note": "HSE06's gap is 2.27 eV. At the charge +1, r²SCAN+rVV10 has another shape or spin than HSE06, and rev-vdW-DF2 starts from that.", "HSE06": -0.86, "screened hybrid": -0.87, "r²SCAN+rVV10": -1.05, "rev-vdW-DF2": -0.82}, {"member": "Ag_Pt–v_Se in PtSe₂", "note": "HSE06's gap is 1.98 eV.", "HSE06": -0.58, "screened hybrid": -0.53, "r²SCAN+rVV10": -0.53, "rev-vdW-DF2": -0.46}, {"member": "Ag_Pt–v_S in PtS₂", "note": "HSE06's gap is 2.69 eV.", "HSE06": -0.67, "screened hybrid": -0.66, "r²SCAN+rVV10": -0.64, "rev-vdW-DF2": -0.58}, {"member": "Ag_Sn–v_S in SnS₂", "note": "HSE06's gap is 2.52 eV.", "HSE06": -0.24, "screened hybrid": -0.25, "r²SCAN+rVV10": -0.15, "rev-vdW-DF2": -0.01}, {"member": "Ag_Pd–v_Se in PdSe₂", "note": "HSE06's gap is 2.21 eV.", "HSE06": -1.07, "screened hybrid": -1.0, "r²SCAN+rVV10": -0.94, "rev-vdW-DF2": -0.86}], "agreement": {"margin": 0.1, "all methods": {"on_each_member's_sign": {"agree": 5, "disagree": 0, "too_close_to_tell": 1}, "on_each_pair's_order": {"agree": 13, "disagree": 1, "too_close_to_tell": 1}}, "screened hybrid against HSE06": {"on_each_member's_sign": {"agree": 6, "disagree": 0}, "on_each_pair's_order": {"agree": 14, "disagree": 0, "too_close_to_tell": 1}, "mean_difference": 0.0467, "mean_absolute_difference_as_percent_of_the_mean_size": 5.1, "mean_absolute_difference_in_changes_between_members_as_percent_of_their_mean_size": 8.0}, "r²SCAN+rVV10 against HSE06": {"on_each_member's_sign": {"agree": 6, "disagree": 0}, "on_each_pair's_order": {"agree": 13, "disagree": 1, "too_close_to_tell": 1}, "mean_difference": -0.00333, "mean_absolute_difference_as_percent_of_the_mean_size": 9.9, "mean_absolute_difference_in_changes_between_members_as_percent_of_their_mean_size": 15.4}, "rev-vdW-DF2 against HSE06": {"on_each_member's_sign": {"agree": 5, "disagree": 0, "too_close_to_tell": 1}, "on_each_pair's_order": {"agree": 13, "disagree": 0, "too_close_to_tell": 2}, "mean_difference": 0.14, "mean_absolute_difference_as_percent_of_the_mean_size": 13.4, "mean_absolute_difference_in_changes_between_members_as_percent_of_their_mean_size": 9.0}}}, {"quantity": "the (0/-1) level, in eV above the middle of each method's own gap", "methods_and_checks": ["Plane-wave DFT, of single defects or pairs in free-standing monolayers, in cells of 72 to 252 sites at Γ, with no spin–orbit coupling. Each charge's lowest shape and spin was searched for, and charged cells are corrected to a lone defect. HSE06, r²SCAN+rVV10 and rev-vdW-DF2 are relaxed on their own lattices. The screened hybrid, whose exact exchange follows the sheet's screening, is a single point on HSE06's structure. X_Y is X on a site of Y, v a vacancy, ad an adatom and i an interstitial. The levels missed their lab check, by about 15% of the gap against 12 that were measured on substrates, and ordered those no better than chance. HSE06's type of doping was right in 24 of 26 cases. No formation energy was checked against a measurement."], "members": [{"member": "Ag_B–v_N in h-BN", "note": "HSE06's gap is 5.67 eV.", "HSE06": -0.4, "screened hybrid": -0.25, "r²SCAN+rVV10": -0.58, "rev-vdW-DF2": -0.37}, {"member": "Ag_In–v_Se in InSe", "note": "HSE06's gap is 2.27 eV.", "HSE06": 0.62, "screened hybrid": 0.55, "r²SCAN+rVV10": 0.46, "rev-vdW-DF2": 0.59}, {"member": "Ag_Pt–v_Se in PtSe₂", "note": "HSE06's gap is 1.98 eV.", "HSE06": 0.2, "screened hybrid": 0.26, "r²SCAN+rVV10": 0.32, "rev-vdW-DF2": 0.39}, {"member": "Ag_Pt–v_S in PtS₂", "note": "HSE06's gap is 2.69 eV.", "HSE06": 0.28, "screened hybrid": 0.3, "r²SCAN+rVV10": 0.39, "rev-vdW-DF2": 0.43}, {"member": "Ag_Sn–v_S in SnS₂", "note": "HSE06's gap is 2.52 eV.", "HSE06": 0.86, "screened hybrid": 0.91, "r²SCAN+rVV10": 0.99, "rev-vdW-DF2": 0.99}, {"member": "Ag_Pd–v_Se in PdSe₂", "note": "HSE06's gap is 2.21 eV.", "HSE06": 0.11, "screened hybrid": 0.16, "r²SCAN+rVV10": 0.19, "rev-vdW-DF2": 0.19}], "agreement": {"margin": 0.1, "all methods": {"on_each_member's_sign": {"agree": 6, "disagree": 0}, "on_each_pair's_order": {"agree": 12, "disagree": 0, "too_close_to_tell": 3}}, "screened hybrid against HSE06": {"on_each_member's_sign": {"agree": 6, "disagree": 0}, "on_each_pair's_order": {"agree": 13, "disagree": 0, "too_close_to_tell": 2}, "mean_difference": 0.0433, "mean_absolute_difference_as_percent_of_the_mean_size": 16.2, "mean_absolute_difference_in_changes_between_members_as_percent_of_their_mean_size": 15.4}, "r²SCAN+rVV10 against HSE06": {"on_each_member's_sign": {"agree": 6, "disagree": 0}, "on_each_pair's_order": {"agree": 12, "disagree": 0, "too_close_to_tell": 3}, "mean_difference": 0.0167, "mean_absolute_difference_as_percent_of_the_mean_size": 31.6, "mean_absolute_difference_in_changes_between_members_as_percent_of_their_mean_size": 30.6}, "rev-vdW-DF2 against HSE06": {"on_each_member's_sign": {"agree": 6, "disagree": 0}, "on_each_pair's_order": {"agree": 13, "disagree": 0, "too_close_to_tell": 2}, "mean_difference": 0.0917, "mean_absolute_difference_as_percent_of_the_mean_size": 24.7, "mean_absolute_difference_in_changes_between_members_as_percent_of_their_mean_size": 19.1}}}]}